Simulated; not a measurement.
{"formula": "K2TiBr4F2", "space_group": "C2/m", "property": "band gap", "method": {"name": "HSE06, without phonons or spin–orbit coupling, but for the values that name the coupling", "program": "dft", "known_error": "We have no test on such crystals, and in our tests on other compounds of early transition metals HSE06 was usually wider than the measured gap, mostly an edge of absorption, by 0.4 to 1.0 eV."}, "notes": ["Coordinates of k are in the reciprocal axes of the conventional cell."], "values": {"band_gap_eV": 2.46, "gap_type": "indirect", "valence_top_at": "zone-boundary point k = (0, 0, 0.5)", "conduction_bottom_at": "zone-boundary point k = (1, 0, −0.5)", "least_direct_gap_eV": 2.52, "least_direct_gap_at": "zone-boundary point k = (0, 0, 0.5)", "band_gap_with_spin_orbit_eV": 2.45}, "structure": {"cell": {"a": 11.229, "b": 7.291, "c": 5.624, "beta": 101.8}, "sites": [["K", "4i", 0.3284, 0, 0.6699], ["Ti", "2a", 0, 0, 0], ["Br", "8j", 0.1009, 0.249, 0.7974], ["F", "4i", 0.1312, 0, 0.2562]], "relaxed_in": "r²SCAN+rVV10", "starting_structure": "a calculated one from the Alexandria database"}, "ground_state": {"method": "r²SCAN+rVV10", "program": "dft", "energy_above_hull_meV_per_atom": 40, "band_gap_eV": 1.53, "magnetic_order": "none"}, "notes_on_the_results": {"notes": ["The gap with spin–orbit coupling is HSE06's, less the 0.01 eV that the coupling takes from the gap in r²SCAN on this structure."]}, "run_times": {"this_property": ["HSE06 single point with band energies (9 atoms, 48 k-points, bands at 3 k-points): 19 s on 16 vCPUs (Intel Xeon).", "r²SCAN single point, 2 runs (9 atoms): 5 s (48 k-points) and 21 s (192 k-points) on 4 vCPUs.", "r²SCAN single point with band energies, 2 runs (9 atoms, 48 k-points): 7 s (bands at 10 k-points) and 14 s (bands at 85 k-points) on 4 vCPUs.", "r²SCAN+SOC single point with band energies (9 atoms, 48 k-points, with a search for the band edges over many further k-points): 10 s on 16 vCPUs (Intel Xeon).", "Together these used 11 vCPU-minutes.", "Of these, the runs added for a study of the band edges with spin–orbit coupling (methods run: r²SCAN, r²SCAN+SOC) used 5.8 vCPU-minutes.", "A calculation may also rest on runs that weren't added for it."]}}